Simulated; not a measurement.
{"formula": "Mg3In2S6", "space_group": "R3", "property": "Seebeck coefficient against doping and temperature", "of": {"carriers": "electrons"}, "method": {"name": "Boltzmann equation at a constant relaxation time, on HSE06's bands with spin–orbit coupling, as our own script fitted them to its levels and r²SCAN's", "program": "The DFT code and BoltzTraP2 26.3.1", "known_error": "In our only tests with gaps over 1 eV in r²SCAN, on three oxides and TiCoSb, whose gaps reach 2.2 eV, it fell short of all 14 measured coefficients, typically by a third."}, "notes": ["BoltzTraP2 interpolated the bands from 76 k-points that symmetry leaves distinct, and misses further points near the edges by about 1 meV.", "Each mass is that of one parabolic band with as many electrons and the same conductivity or Seebeck coefficient.", "The values without an axis are for grains of all orientations side by side.", "While one sign of carrier conducts, the coefficient depends on how the relaxation time changes with energy, and not on its length. The second set of values has scattering in proportion to the density of states, which in doped crystals missed measurements by more, nearly always falling short, and sometimes had the wrong sign.", "The highest power factor is sought among the dopings of 10¹⁷ to 10²¹ per cm³ that give the coefficient the carriers' own sign, and leave the Fermi level within 0.5 eV of the gap.", "Doping only moves the Fermi level in the static crystal's bands, which is crude at 10²¹ per cm³. Phonon drag and polarons are left out, and whether the crystal can be so doped or so heated isn't calculated.", "The remaining notes are on the crystal's structure and ground state.", "The gap in r²SCAN+rVV10 is typically 20 to 30% too narrow, by our tests."], "caution": "Some of these results are doubtful; see the notes after them.", "values": {"net_doping_per_cm3": [1e+18, 1e+19, 1e+20, 1e+21], "seebeck_coefficient_microvolt_per_K": {"300 K": [-331, -150, -41, null], "600 K": [-422, -230, -81, null], "900 K": [-477, -282, -115, null]}, "seebeck_coefficient_with_scattering_by_density_of_states_microvolt_per_K": {"300 K": [-280, -109, -19, null], "600 K": [-368, -180, -41, null], "900 K": [-420, -226, -65, null]}, "seebeck_coefficient_by_axis_microvolt_per_K": {"a": {"300 K": [-331, -150, -41, null], "600 K": [-422, -230, -81, null], "900 K": [-477, -282, -115, null]}, "c": {"300 K": [-330, -150, -41, null], "600 K": [-421, -230, -80, null], "900 K": [-476, -282, -115, null]}}, "conductivity_over_relaxation_time_1e18_per_ohm_m_s": {"300 K": [0.097, 0.94, 8.0, null], "600 K": [0.091, 0.89, 7.8, null], "900 K": [0.085, 0.84, 7.5, null]}, "conductivity_over_relaxation_time_by_axis_1e18_per_ohm_m_s": {"a": {"300 K": [0.1, 0.99, 8.4, null], "600 K": [0.095, 0.94, 8.2, null], "900 K": [0.089, 0.88, 7.8, null]}, "c": {"300 K": [0.088, 0.86, 7.3, null], "600 K": [0.083, 0.81, 7.1, null], "900 K": [0.077, 0.76, 6.8, null]}}, "fermi_level_above_the_conduction_band_bottom_eV": {"300 K": [-0.03, 0.05, 0.25, null], "600 K": [-0.12, 0.01, 0.24, null], "900 K": [-0.24, -0.05, 0.22, null]}, "conductivity_mass_in_electron_masses": {"300 K": [0.29, 0.3, 0.35, null], "600 K": [0.31, 0.31, 0.36, null], "900 K": [0.33, 0.33, 0.38, null]}, "seebeck_mass_in_electron_masses": {"300 K": [0.28, 0.28, 0.3, null], "600 K": [0.29, 0.29, 0.3, null], "900 K": [0.29, 0.29, 0.31, null]}, "highest_power_factor_over_relaxation_time_1e10_W_per_m_K2_s": {"300 K": 2.1, "600 K": 5.8, "900 K": 10}, "doping_at_that_power_factor_per_cm3": {"300 K": 1e+19, "600 K": 4e+19, "900 K": 7e+19}, "seebeck_coefficient_at_that_power_factor_microvolt_per_K": {"300 K": -130, "600 K": -135, "900 K": -141}, "gap_of_these_bands_eV": 2.69}, "structure": {"cell": {"a": 6.942, "c": 19.256}, "sites": [["Mg", "9b", 0.0017, 0.321, 0], ["In", "3a", 0, 0, 0.1631], ["In", "3a", 0, 0, 0.5002], ["S", "3a", 0, 0, 0.294], ["S", "3a", 0, 0, 0.6294], ["S", "3a", 0, 0, 0.9594], ["S", "9b", 0.0149, 0.3456, 0.4613]], "relaxed_in": "r²SCAN+rVV10", "starting_structure": "a calculated one, made by putting other elements into a structure from the Materials Project or the Crystallography Open Database and relaxing it with the learned potential PET-OMat"}, "ground_state": {"method": "r²SCAN+rVV10", "program": "dft", "energy_above_hull_meV_per_atom": 78, "magnetic_order": "none"}, "notes_on_the_results": {"notes": ["The bands are r²SCAN's, corrected by a fit to HSE06's own levels at 42 k-points. Near the edges the fit misses a point that is left out of it by about 1 meV, on average.", "The bands have a gap of 2.69 eV, against a gap of 2.10 eV in r²SCAN with spin–orbit coupling.", "Within 0.3 eV of their bottom, the conduction bands have minima at Γ (one valley).", "A null Seebeck coefficient at one doping is where the Fermi level would lie over 0.5 eV beyond the gap, which wasn't calculated."]}, "run_times": {"this_property": ["r²SCAN single point, 2 runs (11 atoms): 7 s (50 k-points) and 15 s (162 k-points) on 4 vCPUs.", "r²SCAN single point with band energies, 2 runs (11 atoms, 50 k-points): 7 s (bands at 3 k-points) and 25 s (bands at 40 k-points) on 4 vCPUs (AMD EPYC).", "r²SCAN+SOC single point with band energies, 4 runs (11 atoms, 50 k-points): from 10 s (bands at 4 k-points) to 35 s (bands at 69 k-points) on 16 vCPUs (Intel Xeon), summing to 84 s.", "Gaussian-process model of a hybrid's correction to the bands, 3 runs: 1 to 2 s each on 4 vCPUs (AMD EPYC), summing to 4 s.", "HSE06+SOC single point with band energies, 2 runs (11 atoms, 16 k-points, light settings): 7.1 min (bands at 17 k-points) and 7.3 min (bands at 21 k-points) on 16 vCPUs (Intel Xeon).", "BoltzTraP2, band interpolation and Boltzmann transport (11 atoms, 14 bands, 76 irreducible k-points): 8 s on 4 vCPUs (AMD EPYC).", "BoltzTraP2, band interpolation and search for valleys (11 atoms, 14 bands, 76 irreducible k-points): 3 s on 4 vCPUs (AMD EPYC).", "Together these used 4.3 vCPU-hours."]}}